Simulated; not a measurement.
{"formula": "Mn2IrS6", "space_group": "P-1", "property": "altermagnetism and spin splitting", "method": {"name": "r²SCAN+rVV10", "program": "dft", "known_error": "Its classing of a given order agreed with a second analysis for all 137 antiferromagnets in our tests, so it is as sure as the calculated order and structure."}, "notes": ["These values belong to the calculated collinear order, which may well not be the real one, and another order would have others.", "The values leave out spin–orbit coupling.", "The remaining notes are on the crystal's structure and ground state.", "r²SCAN+rVV10 can choose the wrong magnetic order, or give one to a crystal that really has none."], "caution": "The crystal's structure or ground state is in some doubt; see the notes after the results.", "values": {"is_altermagnet": false, "largest_spin_moment_within_a_sphere_μB": 2.95}, "structure": {"cell": {"a": 6.533, "b": 7.678, "c": 7.791, "alpha": 97.86, "beta": 102.36, "gamma": 115.08}, "sites": [["Mn", "2i", 0.234, 0.1549, 0.1531], ["Mn", "2i", 0.2485, 0.8302, 0.8364], ["Ir", "2i", 0.2822, 0.4987, 0.4991], ["S", "2i", 0.116, 0.7234, 0.5156], ["S", "2i", 0.1269, 0.4064, 0.1723], ["S", "2i", 0.1281, 0.0759, 0.8365], ["S", "2i", 0.3597, 0.2288, 0.4737], ["S", "2i", 0.378, 0.9244, 0.1532], ["S", "2i", 0.391, 0.5975, 0.8235]], "relaxed_in": "r²SCAN+rVV10", "starting_structure": "a calculated one from the Alexandria database"}, "ground_state": {"method": "r²SCAN+rVV10", "program": "dft", "energy_above_hull_meV_per_atom": 64, "magnetic_order": "antiferromagnetic"}, "notes_on_the_results": {"notes": ["In the calculated order, spins are opposed in all of the Mn1–Mn1 pairs at 3.14 Å and in all of the Mn1–Mn2 pairs at 3.22 Å. An element's sites are numbered as they come in the structure. The real crystal's pattern can be another.", "It isn't an altermagnet, since a translation takes one spin's atoms to the other's, which makes the two spins' bands the same at every k-point. None of the orders that were searched is one.", "The remaining notes are on the crystal's structure and ground state.", "The crystal's relaxation began in space group C2/m with 9 atoms in the primitive cell, and didn't keep that symmetry.", "Against the structure on which the magnetic orders were first compared, the lowest one's relaxation shifts atoms by up to 0.22 Å.", "The ground state's band edges weren't searched for again with spin–orbit coupling, so its gap with that may be too wide.", "Calculated moments can open a gap as narrow as this crystal's in one that is really a metal, as r²SCAN's do in TaSe₂, though a real gap may also be wider."]}}